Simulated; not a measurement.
{"what": "The passage of one Sr atom through monolayer 1T-PtSe₂ with two Se vacancies, one in each face and as close as they can be.", "series": ["Metals through monolayer 1T-PtSe₂ with two Se vacancies, one in each face and as close as they can be (the metal changes)", "Sr through openings in monolayer 1T-PtSe₂ (the opening changes)", "Sr through sheets with two chalcogen vacancies, one in each face and as close as they can be (the sheet changes)"], "method": "Plane-wave PAW DFT in our DFT code, with a smooth cutoff about 570 eV, Gaussian smearing of 0.01 eV, a dipole correction and a search for lower electronic states at each minimum and top. Structures, and every value that names no other method, are from r²SCAN+rVV10 on Γ alone, at its own lattice constant. The values of HSE06+rVV10, rev-vdW-DF2, RPBE are single points at those structures, and not their own minima or saddles. HSE06's rVV10 has our DFT code's own fitted damping. RPBE has no dispersion. Each value under energies includes the change that r²SCAN+rVV10 gave on a Γ-centred 3×3 k-mesh. The periodic cell is neutral, with one guest, and the sheet free-standing, with no substrate, metal film or field. Energies are static, with no zero-point or thermal terms, and with collinear spin and no spin–orbit coupling.", "search": "The learned potential PET-MAD-S 1.6 proposed the structures: it dropped the atom on up to ten spots of each face (or of one, where they're alike) and put it at 16 random places in the sheet, all within 3.4 Å of the defect's middle, and relaxed 14 ways through, of which 3 had their minima relaxed in DFT. The minima and tops given here were then relaxed in r²SCAN+rVV10, with every atom free and the cell fixed, the tops by a climbing elastic band. The atom was also dropped into the widest channel in r²SCAN+rVV10 itself. The path is the lowest over all those hops, which may be joined through copies by symmetry. Hops that looked far lower than the highest weren't climbed. No path was tried on which the atom stays behind in place of one of the sheet's, so a lower route may exist.", "lab_check": "The barriers are unchecked, as we found no measured one for a metal's passage through a known opening. Against related measurements, mostly on supported sheets or bulk crystals, r²SCAN+rVV10 missed two of our marks. Taking a top under the free atom's energy plus 0.3 eV as passable, it gave 4 of 5 reported outcomes (3 of them inferred with DFT's help), but not the only one that was blocked, Au at bilayer silica. For K on graphene it gave a binding 46% (0.46 eV) stronger, and a height just over 7% lower, than those on graphite, against marks of 25% and 7%. It met our marks on 6 bond lengths in graphene's holes (1.2% off on average; 4 are EXAFS fits of N-doped carbon powders) and on adatoms' sites and magnetism (5 of 6 right, but not Co's site).", "known_errors": "The search can miss a lower path or minimum. A second one, with other random starts and twice the effort, moved 5 of 58 random cases' barriers by over 0.1 eV: one down by 0.4 eV (53%), and four up by 8 to 14%. Another learned potential led DFT to a barrier over 0.1 eV lower in 2 of 27 (by 4 to 5%), and to such a deeper minimum in 1 of 28 (by 7% of its binding). Cells about twice as large moved 10 barriers by 0.05 eV on average (1.5% of their mean, but 45% of the smallest), and their binding energies by up to 7%, though the cases that depend most on the k-mesh weren't among them. In 4 cases VASP, on the same structures, differed by up to 0.02 eV in the barrier (at most 8%) and up to 0.13 eV in the binding energy (29% of that one).", "definitions": "A minimum counts if the guest has pulled none of the sheet's atoms from its place and lies within 4.2 Å of the defect's axis, or else only where no other was found. A landing is the lowest such one that an atom dropped from that side relaxed into, which can lie within the sheet, or at which the proposed paths stopped at over 1.8 Å from the middle on that side, if the way from there has the same top. A barrier is the path's top over that landing, so it leaves out the energy to get away again afterwards. The binding energy is the free atom's and the empty sheet's, less that of the deepest minimum that counts, which needn't lie on the path. A height is over the sheet's middle plane, as that lies about the atom. The solid metal is fcc Sr.", "empty_sheet": {"cell": "Pt16Se30", "unstrained_lattice_constant_A": 3.684, "faces_are_alike": true, "widest_straight_channel_radius_to_the_nuclei_A": 2.01, "cell_moment_muB": {"r²SCAN+rVV10": 0.0, "HSE06+rVV10": 0.0, "rev-vdW-DF2": 0.0, "RPBE": 0.0}, "highest_filled_and_lowest_empty_level_from_the_upper_vacuum_eV": {"r²SCAN+rVV10": [-5.62, -4.86], "HSE06+rVV10": [-5.77, -4.76]}, "about": "This is the lowest form that was found from starts near the plain cut. One whose atoms have hopped to other sites could be lower.", "largest_move_as_the_opening_relaxed_A": 0.13}, "free_atom_moment_muB": {"r²SCAN+rVV10": 0.0, "HSE06+rVV10": 0.0, "rev-vdW-DF2": 0.0, "RPBE": 0.0}, "outcome": "In r²SCAN+rVV10 the opening holds the atom 2.3 eV more tightly than the perfect sheet does, so getting away costs more than passing.", "energies": {"barrier_from_above_eV": {"r²SCAN+rVV10": 1.61, "HSE06+rVV10": 1.53, "rev-vdW-DF2": 1.6, "RPBE": 1.67}, "binding_energy_eV": {"r²SCAN+rVV10": 5.09, "HSE06+rVV10": 4.92, "rev-vdW-DF2": 4.43, "RPBE": 3.81}, "top_over_the_free_atom_eV": {"r²SCAN+rVV10": -3.47, "HSE06+rVV10": -3.39, "rev-vdW-DF2": -2.82, "RPBE": -2.14}, "deepest_minimum_over_the_solid_metal_eV": {"r²SCAN+rVV10": -3.11}, "top_over_the_solid_metal_eV": {"r²SCAN+rVV10": -1.5}, "deepest_minimum_over_an_adatom_on_the_perfect_sheet_eV": {"r²SCAN+rVV10": -2.31, "HSE06+rVV10": -2.25, "rev-vdW-DF2": -2.19, "RPBE": -2.1}, "top_over_an_adatom_on_the_perfect_sheet_eV": {"r²SCAN+rVV10": -0.69, "HSE06+rVV10": -0.72, "rev-vdW-DF2": -0.59, "RPBE": -0.43}}, "agreement": {"barrier_from_above": "The 4 functionals span 0.14 eV (9% of r²SCAN+rVV10's value), and agree on the sign.", "binding_energy": "The 4 functionals span 1.28 eV (25% of r²SCAN+rVV10's value), and agree on the sign.", "top_over_the_free_atom": "The 4 functionals span 1.33 eV (38% of r²SCAN+rVV10's value), and agree on the sign."}, "rates": {"about": "log₁₀ of the passages a second of an atom at the upper landing, by Arrhenius's law with an assumed, and not calculated, attempt frequency of 10¹³ per second. It leaves out getting away on the far side, and the atom's leaving by easier ways.", "at_100_C": {"r²SCAN+rVV10": -8.7, "HSE06+rVV10": -7.7, "rev-vdW-DF2": -8.6, "RPBE": -9.6, "spread_in_decades": 1.9}, "at_400_C": {"r²SCAN+rVV10": 0.9, "HSE06+rVV10": 1.5, "rev-vdW-DF2": 1.0, "RPBE": 0.5, "spread_in_decades": 1.0}}, "landing_from_above": {"height_A": 2.12, "nearest_neighbours_A": {"Pt": [2.85, 3.17], "Se": [2.98, 3.18, 3.3]}, "guest_hirshfeld_moment_muB": 0.0, "guest_bader_charge_e": 1.51, "sheet_bonds_opened": ["Pt–Se from 2.51 to 3.90 Å"], "largest_move_of_a_sheet_atom_A": 0.72, "cell_moment_muB": {"r²SCAN+rVV10": 0.0, "HSE06+rVV10": 0.0, "rev-vdW-DF2": 0.0, "RPBE": 0.0}, "highest_filled_and_lowest_empty_level_from_the_upper_vacuum_eV": {"r²SCAN+rVV10": [-4.78, -4.18], "HSE06+rVV10": [-5.0, -4.1]}}, "top_of_the_path": {"height_A": -1.29, "nearest_neighbours_A": {"Pt": [2.84, 2.92, 3.02]}, "guest_hirshfeld_moment_muB": 0.01, "guest_bader_charge_e": 1.51, "sheet_bonds_opened": ["Pt–Se from 2.47 to 3.94 Å"], "largest_move_of_a_sheet_atom_A": 1.78, "cell_moment_muB": {"r²SCAN+rVV10": 0.0, "HSE06+rVV10": 0.0, "rev-vdW-DF2": 0.0, "RPBE": 0.0}, "highest_filled_and_lowest_empty_level_from_the_upper_vacuum_eV": {"r²SCAN+rVV10": [-5.33, -5.07], "HSE06+rVV10": [-5.58, -4.98]}, "energy_of_bending_the_sheet_alone_eV": 2.61}, "path": {"about": "From above to below, in r²SCAN+rVV10, without the finer mesh. Energies count from the landing from above, and the images' include the smearing's entropy.", "steps": [{"minimum_eV": 0.0, "height_A": 2.12, "nearest_neighbours_A": {"Pt": [2.85, 3.17], "Se": [2.98, 3.18, 3.3]}}, {"hop": "climbed", "top_eV": 1.09, "images_height_A": [2.12, 2.24, 2.33, 2.21, 2.02, 1.82, 1.57], "images_eV": [0.0, 0.28, 0.37, 0.36, 0.55, 1.09, 1.0], "images_cell_moment_muB": [0, 0, 0, 0, 0, 0, 0]}, {"minimum_eV": 1.0, "height_A": 1.57, "nearest_neighbours_A": {"Pt": [2.95, 3.08, 3.4], "Se": [2.97, 3.08, 3.27]}}, {"hop": "climbed", "top_eV": 1.21, "images_height_A": [1.57, 1.57, 1.56, 1.54, 1.61], "images_eV": [1.0, 1.03, 1.13, 1.21, 1.18], "images_cell_moment_muB": [0.0, 0.0, 0.0, 0.0, 0.0]}, {"minimum_eV": 1.18, "height_A": 1.61, "nearest_neighbours_A": {"Pt": [2.96, 3.02], "Se": [2.98, 3.23, 3.26]}}, {"hop": "climbed", "top_eV": 1.59, "images_height_A": [1.61, 1.3, -0.03, -1.29, -1.79, -1.94, -2.16, -2.21, -2.12], "images_eV": [1.18, 1.03, 1.34, 1.59, 1.17, 1.08, 0.37, 0.44, 0.0], "images_cell_moment_muB": [0.0, 0.0, 0.0, 0.0, 0.0, 0.0, 0.0, 0.0, 0.0], "its_dips_relaxed": [{"minimum_eV": 1.0, "height_A": 1.56, "nearest_neighbours_A": {"Pt": [2.95, 3.08, 3.4], "Se": [2.97, 3.08, 3.27]}}, {"minimum_eV": 0.35, "height_A": -2.21, "nearest_neighbours_A": {"Pt": [2.89, 2.94, 3.29]}}]}, {"minimum_eV": 0.0, "height_A": -2.12, "nearest_neighbours_A": {"Pt": [2.85, 3.17], "Se": [2.98, 3.18, 3.3]}}], "crosses_this_far_from_the_axis_A": 0.5, "higher_paths_tops_eV": [1.88]}, "structures": {"about": "Cartesian positions in Å, from r²SCAN+rVV10, of the guest and of 24 of the sheet's atoms about its way.", "cell": [[14.737, 0.0, 0.0], [-7.368, 12.763, 0.0], [0.0, 0.0, 17.0]], "empty": ["Pt -0.85 1.48 0.00", "Pt -2.74 4.75 0.00", "Se -0.89 3.64 1.27", "Se -2.71 2.59 -1.27", "Pt 2.74 -4.75 0.00", "Pt 0.85 -1.48 0.00", "Se 2.71 -2.59 1.27", "Se 0.89 -3.64 -1.27", "Pt 2.72 1.57 -0.09", "Se 4.52 0.53 1.29", "Se 2.66 -0.51 -1.37", "Pt 0.90 4.73 -0.05", "Se 2.72 3.66 1.29", "Se 0.89 2.56 -1.37", "Pt 4.55 -1.58 -0.05", "Se -4.64 -2.68 1.32", "Pt -4.55 1.58 0.05", "Se -2.66 0.51 1.37", "Se -4.52 -0.53 -1.29", "Se -4.58 3.72 1.37", "Pt -0.90 -4.73 0.05", "Pt -2.72 -1.57 0.09", "Se -0.89 -2.56 1.37", "Se -2.72 -3.66 -1.29"], "landing_from_above": ["Sr 0.38 1.54 2.01", "Pt -0.94 0.95 -0.45", "Pt -2.76 4.79 0.10", "Se -0.95 4.20 1.72", "Se -2.64 2.61 -1.18", "Pt 2.73 -4.73 -0.05", "Pt 0.91 -1.33 -0.04", "Se 2.78 -2.61 1.28", "Se 0.87 -3.59 -1.31", "Pt 2.74 1.49 -0.10", "Se 4.57 0.50 1.27", "Se 2.75 -0.54 -1.43", "Pt 0.87 4.71 0.06", "Se 2.72 3.59 1.35", "Se 0.83 2.45 -1.34", "Pt 4.59 -1.60 -0.09", "Se -4.63 -2.70 1.27", "Pt -4.58 1.61 0.05", "Se -2.67 0.51 1.27", "Se -4.56 -0.50 -1.33", "Se -4.62 3.73 1.39", "Pt -0.90 -4.70 0.05", "Pt -2.77 -1.57 0.05", "Se -0.85 -2.47 1.30", "Se -2.71 -3.66 -1.33"], "top_of_the_path": ["Sr -0.71 -0.12 -1.41", "Pt -0.74 2.72 -1.27", "Pt -2.87 4.84 -0.06", "Se -1.01 3.52 0.96", "Se -3.12 2.81 -1.57", "Pt 2.72 -4.74 0.12", "Pt 1.05 -1.83 0.16", "Se 2.96 -2.71 1.60", "Se 0.84 -3.80 -1.27", "Pt 2.84 1.51 -0.18", "Se 4.51 0.53 1.36", "Se 2.73 -0.68 -1.28", "Pt 0.90 4.76 -0.13", "Se 2.68 3.60 1.20", "Se 1.53 2.75 -1.91", "Pt 4.62 -1.63 0.11", "Se -4.76 -2.79 1.51", "Pt -4.59 1.59 0.04", "Se -2.73 0.52 1.32", "Se -4.55 -0.57 -1.23", "Se -4.61 3.73 1.34", "Pt -0.96 -4.80 0.11", "Pt -2.79 -1.64 0.18", "Se -0.89 -2.65 1.45", "Se -2.78 -3.71 -1.18"]}, "run_times": ["relaxation with r²SCAN+rVV10 in our DFT code (3 atoms): 9 s on 8 vCPUs (AMD EPYC).", "starting structures, relaxed by the learned potential PET-MAD-S 1.6 (46 atoms): 24 s on 4 vCPUs (AMD EPYC).", "r²SCAN+rVV10 relaxations in our DFT code, with searches for lower electronic states, 25 runs (46 to 47 atoms): 107 to 707 s each on 16 vCPUs (AMD EPYC, AMD EPYC 9755, Intel Xeon).", "a search for resting places and paths, by the learned potential PET-MAD-S 1.6 (47 atoms): 852 s on 8 vCPUs (AMD EPYC).", "r²SCAN+rVV10 climbing elastic band in our DFT code, with a search for lower electronic states at its top, 6 runs (47 atoms): 826 to 4,461 s each on 16 vCPUs (AMD EPYC, Intel Xeon).", "single points in our DFT code, with searches for lower electronic states, by r²SCAN+rVV10, rev-vdW-DF2, RPBE, 4 runs (1 to 47 atoms): 103 to 1,430 s each on 16 vCPUs (AMD EPYC, AMD EPYC 9755, Intel Xeon).", "HSE06+rVV10 single point in our DFT code, started from r²SCAN+rVV10's, with searches for lower electronic states, 3 runs (1 to 47 atoms): 17 to 75 s each on one H100.", "single points in our DFT code, with searches for lower electronic states, by r²SCAN+rVV10 (46 atoms): 290 s on 16 vCPUs (AMD EPYC 9755).", "HSE06+rVV10 single point in our DFT code, started from r²SCAN+rVV10's, with searches for lower electronic states (46 atoms): 36 s on one H200.", "r²SCAN+rVV10 relaxation of the solid metal in our DFT code (1 atoms): 65 s on 8 vCPUs (Intel Xeon)."]}